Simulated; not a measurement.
{"formula": "Ag3Sc3HfSe8", "space_group": "R-3m", "property": "band gap", "method": {"name": "HSE06, without phonons or spin–orbit coupling, but for the values that name the coupling", "program": "dft", "known_error": "In our tests on nine compounds of Cu with an early transition metal, HSE06 was usually too wide, by 0.3 eV on average, and in two such oxides of Ag it was within 0.25."}, "notes": ["The change that spin–orbit coupling makes to the gap is from HSE06 made self-consistent with it.", "Coordinates of k are in the reciprocal axes of the conventional cell."], "values": {"band_gap_eV": 1.72, "gap_type": "indirect", "valence_top_at": "zone-boundary point k = (0, 0, 1.5)", "conduction_bottom_at": "Γ", "least_direct_gap_eV": 1.83, "least_direct_gap_at": "zone-boundary point k = (0, 0, 1.5)", "band_gap_with_spin_orbit_eV": 1.57, "least_direct_gap_with_spin_orbit_eV": 1.68}, "structure": {"cell": {"a": 7.788, "c": 19.949}, "sites": [["Ag", "9d", 0.5, 0, 0.5], ["Sc", "9e", 0.5, 0, 0], ["Hf", "3a", 0, 0, 0], ["Se", "6c", 0, 0, 0.2566], ["Se", "18h", 0.1651, 0.8349, 0.076]], "relaxed_in": "r²SCAN", "starting_structure": "a calculated one from the Alexandria database"}, "ground_state": {"method": "r²SCAN", "program": "dft", "energy_above_hull_meV_per_atom": 33, "band_gap_eV": 1.17, "band_gap_with_spin_orbit_eV": 1.04, "magnetic_order": "none"}, "run_times": {"this_property": ["HSE06 single point with band energies, 2 runs (15 atoms): 21 s (16 k-points, bands at 1 k-point) and 52 s (50 k-points, bands at 3 k-points) on 16 vCPUs (AMD EPYC).", "HSE06+SOC single point with band energies (15 atoms, 16 k-points, bands at 1 k-point): 91 s on 32 vCPUs (AMD EPYC).", "Together these used 68 vCPU-minutes."]}}